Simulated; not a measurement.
{"formula": "NaYSiO4", "space_group": "Pnma", "property": "lattice thermal conductivity", "of": {"temperature_K": 300}, "method": {"name": "the phonons' Boltzmann equation with three-phonon, four-phonon and isotope scattering, and wave-like tunnelling between branches, on forces from r²SCAN", "program": "The DFT code, phono3py 4.13 and FourPhonon 1.3, with our own scripts for the force constants", "known_error": "In our test of r²SCAN near 300 K on 44 crystals that are bonded in three dimensions, it lay typically 13% above single crystals' measured values and 50% above polycrystals', and one in ten was off by a factor of 2."}, "notes": ["The conductivity is a mean over directions, for the perfect lattice as it is at 0 K, whether or not that survives to this temperature.", "The force constants were fitted to the forces in 50 randomly displaced supercells, with Born charges found by perturbation theory with r²SCAN.", "The strongest bonds set the cubic forces' share, which says little of a loosely held atom.", "The carriers' medians are weighted by the heat that each mode carries, and that of the free path needn't be the product of the other two. These medians follow whichever modes still carry the heat, so more scattering can raise them.", "Branches are counted from the lowest at each wavevector.", "The phonons' mesh has 189 wavevectors, and a listed mode's share of the heat is that of all its equivalent wavevectors together. The modes nearest Γ also stand for the longer waves that the mesh misses, so their shares, and those of the lowest frequencies, depend on the mesh.", "Tunnelling between branches is in the conductivity, and is left out of the shares of the heat and of the medians.", "An element's sites are numbered in the order in which the structure lists them.", "Wavevectors q are in the reciprocal axes of the conventional cell.", "The remaining notes are on the crystal's structure and ground state.", "The gap in r²SCAN is typically 20 to 30% too narrow, by our tests."], "caution": "The crystal's structure or ground state is in some doubt; see the notes after the results.", "structure": {"cell": {"a": 11.157, "b": 6.413, "c": 5.125}, "sites": [["Na", "4a", 0, 0, 0], ["Y", "4c", 0.2197, 0.25, 0.499], ["Si", "4c", 0.401, 0.25, 0.9367], ["O", "4c", 0.038, 0.25, 0.6698], ["O", "4c", 0.388, 0.25, 0.2498], ["O", "8d", 0.1704, 0.552, 0.2971]], "relaxed_in": "r²SCAN", "starting_structure": "a measured one from the Crystallography Open Database"}, "values": {"conductivity_W_per_m_K": 5.5, "conductivity_by_axis_W_per_m_K": {"a": 4.5, "b": 6.4, "c": 5.5}, "isotopically_pure_conductivity_W_per_m_K": 5.5, "conductivity_in_100_nm_grains_W_per_m_K": 3.9, "conductivity_by_axis_within_one_100_nm_grain_W_per_m_K": {"a": 3.3, "b": 4.4, "c": 3.9}, "frequency_below_which_heat_is_carried_in_100_nm_grains_cm-1": {"50%": 89, "90%": 215}, "percent_of_heat_by_the_lowest_three_branches_in_100_nm_grains": 56, "lattice_thermal_diffusivity_mm2_per_s": 2.4, "isochoric_heat_capacity_MJ_per_m3_K": 2.28, "heat_carriers": {"median_free_path_nm": 27, "median_speed_km_per_s": 3.4, "median_lifetime_ps": 7.6, "percent_of_heat_capacity_that_carries_half_the_heat": 1.0}, "frequency_below_which_heat_is_carried_cm-1": {"50%": 70, "90%": 168}, "percent_of_heat_by_frequency_cm-1": {"0 to 50": 32, "50 to 75": 20, "75 to 100": 20, "100 to 125": 10, "125 to 150": 7, "150 to 175": 3, "175 to 200": 2, "200 to 225": 2, "225 to 250": 1, "over 250": 5}, "percent_of_heat_by_branch": {"1": 28, "2": 23, "3": 15, "4": 5, "5": 5, "6": 2, "7 to 84": 20}, "modes_that_carry_the_most_heat": [{"branch": 3, "at": "q = (0, 1/7, 0)", "equivalent_wavevectors": 2, "frequency_cm-1": 50, "speed_km_per_s": 6.4, "lifetime_ps": 30, "percent_of_heat": 4.6}, {"branch": 1, "at": "q = (0, 1/7, 1/9)", "equivalent_wavevectors": 4, "frequency_cm-1": 39, "speed_km_per_s": 3.7, "lifetime_ps": 50, "percent_of_heat": 4.5}, {"branch": 3, "at": "q = (0, 0, 1/9)", "equivalent_wavevectors": 2, "frequency_cm-1": 49, "speed_km_per_s": 6.6, "lifetime_ps": 21, "percent_of_heat": 3.2}, {"branch": 2, "at": "q = (1/3, 0, 1/9)", "equivalent_wavevectors": 4, "frequency_cm-1": 45, "speed_km_per_s": 3.6, "lifetime_ps": 30, "percent_of_heat": 3.2}, {"branch": 1, "at": "q = (1/3, 1/7, 0)", "equivalent_wavevectors": 4, "frequency_cm-1": 45, "speed_km_per_s": 3.5, "lifetime_ps": 30, "percent_of_heat": 3.1}, {"branch": 1, "at": "q = (1/3, 1/7, 1/9)", "equivalent_wavevectors": 8, "frequency_cm-1": 52, "speed_km_per_s": 3.5, "lifetime_ps": 18, "percent_of_heat": 3.0}, {"branch": 2, "at": "q = (1/3, 1/7, 1/9)", "equivalent_wavevectors": 8, "frequency_cm-1": 54, "speed_km_per_s": 3.5, "lifetime_ps": 14, "percent_of_heat": 2.5}, {"branch": 2, "at": "q = (0, 1/7, 0)", "equivalent_wavevectors": 2, "frequency_cm-1": 29, "speed_km_per_s": 3.8, "lifetime_ps": 46, "percent_of_heat": 2.5}], "heat_capacity_weighted_anharmonic_linewidth_percent_of_frequency": 1.6, "cubic_forces_at_classical_thermal_displacements_percent_of_harmonic": 15, "four_phonon_percent_of_heat_carrying_phonons_scattering": 6, "tunnelling_percent_of_conductivity": 7}, "ground_state": {"method": "r²SCAN", "program": "dft", "energy_above_hull_meV_per_atom": 0, "magnetic_order": "none"}, "notes_on_the_results": {"notes": ["The conductivity would be 7% higher without four-phonon scattering, and unchanged in the relaxation-time approximation.", "Our own correction for the longest sound waves, which phono3py's mesh samples poorly, gives 14% of the conductivity.", "The grains' walls are taken to scatter every phonon. The conductivity in grains includes 0.36 W/(m K) of tunnelling, which was calculated again with the walls' scattering added to the modes' widths. The values by axis within one grain include tunnelling.", "Tunnelling isn't calculated again for the mean values without four-phonon scattering and with one isotope of each element, but is held at 0.36 W/(m K).", "By the fitted force constants, the lowest optical mode at Γ is 88 cm⁻¹, moving the atoms mostly along b, with 74% of its kinetic energy on Y and 18% on O (17% on O3); and the lowest mode of the waves that double the cell, at q = (1/2, 0, 0), is 55 cm⁻¹, moving the atoms mostly along b, with 49% of its kinetic energy on Y, 28% on O (16% on O3), 12% on Si and 11% on Na. A mode can be low because its atoms are heavy, so these shares needn't show which atom is held most loosely.", "A separate calculation of its harmonic spectrum, by frozen waves, found no imaginary mode at its own wavevectors.", "The remaining notes are on the crystal's structure and ground state.", "The crystal's relaxation began in space group Pna2_1 with 28 atoms in the primitive cell, and ended within 0.03 Å of the higher symmetry of space group Pnma.", "Learned potentials relaxed some other structures of this formula and put them higher, and DFT didn't calculate them, so one may still be lower."]}, "run_times": {"this_property": ["Drawing of randomly displaced supercells: 2 s on 4 vCPUs (AMD EPYC).", "r²SCAN single point, 48 runs: from 6 s (84 atoms, 4 k-points) to 26 s (140 atoms, 4 k-points) on 16 vCPUs (AMD EPYC), summing to 11 min.", "r²SCAN single point, 6 runs: from 17 s to 18 s (both of those: 84 atoms, 2 k-points) on 4 vCPUs (AMD EPYC), summing to 1.8 min.", "r²SCAN DFPT permittivity and Born charges with their ground state (28 atoms, 24 k-points, further k-points of its own for the field's response): 19 s on 16 vCPUs (AMD EPYC).", "phono3py and FourPhonon, phonon Boltzmann transport with three-phonon scattering and randomly sampled four-phonon processes, after a fit of force constants to given forces (28 atoms, 189 three-phonon q-points): 8.5 min on 16 vCPUs (AMD EPYC).", "Together these used 5.4 vCPU-hours."]}}